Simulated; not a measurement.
{"formula": "HfPd4Au5", "space_group": "P-1", "property": "orbital make-up of the electronic states", "method": {"name": "r²SCAN, with Löwdin's projections of the states", "program": "our DFT code", "known_error": "In our tests on 61 crystals, our DFT code and VASP agreed within 0.05 eV on a centre and 1 point on a share nine times in ten, but another choice of orbitals often changes a share by 10 to 60% of itself, and typically moves a centre by 0.1 eV, or by 0.3 for an early metal's d and 0.7 for a metal's p."}, "notes": ["Our DFT code projects the states on free atoms' orbitals, made orthogonal by Löwdin's method, and our own script averages over energy, so counts and shares are approximate.", "A shell's centre is the mean energy of the middle 80% of its filled states, over all its element's atoms, and its marks are the means around their 10% and 90% points. Its count includes its share of the bonds, so a formally empty shell has one too.", "Energies are from the Fermi level, and states are counted down to −12 eV, or −17 for Hf 5d. A shell may have gaps between its marks, so its centre is a mean and needn't be a level. Weight in a distant band can pull a mark far out, and the centre too.", "Densities of states are of both spins, and are converged to about 5%, except beside narrow peaks and in dips. Those at the Fermi level are averaged over about 0.1 eV, so beside a steep edge they take in its tail.", "These states are calculated without spin–orbit coupling, which would split Au 5d and Hf 5d."], "caution": "Some of these results are doubtful; see the notes after them.", "structure": {"cell": {"a": 4.903, "b": 5.766, "c": 6.4, "alpha": 76.32, "beta": 75.04, "gamma": 75.07}, "sites": [["Hf", "1a", 0, 0, 0], ["Pd", "2i", 0.1951, 0.2921, 0.6092], ["Pd", "2i", 0.3949, 0.1003, 0.1991], ["Au", "1c", 0, 0.5, 0], ["Au", "2i", 0.2048, 0.8008, 0.599], ["Au", "2i", 0.3973, 0.6065, 0.1998]], "relaxed_in": "r²SCAN", "starting_structure": "a calculated one from the Alexandria database"}, "values": {"filled_shells": {"Hf 5d": {"electrons_per_atom": 2.7, "centre_eV": -3.65, "lower_mark_eV": -6.3, "upper_mark_eV": -0.8}, "Pd 4d": {"electrons_per_atom": 9.4, "centre_eV": -2.72, "lower_mark_eV": -5.2, "upper_mark_eV": -1.2}, "Au 5d": {"electrons_per_atom": 9.7, "centre_eV": -4.57, "lower_mark_eV": -6.3, "upper_mark_eV": -2.1}}, "states_at_the_fermi_level_per_eV_per_atom": 0.34, "mean_states_per_eV_per_atom_in_ranges_from_the_fermi_level": {"−1.5 to 0 eV": 0.71, "−0.3 to 0 eV": 0.32, "0 to 0.3 eV": 0.34, "0 to 1.5 eV": 0.39}, "shares_at_the_fermi_level_percent": {"Pd 4d": 25, "Hf 5d": 18, "Au 5d": 15, "the rest": 42}, "states_at_the_fermi_level_per_eV_per_atom_of_its_element": {"Hf 5d": 0.61, "Pd 4d": 0.21, "Au 5d": 0.1}}, "ground_state": {"method": "r²SCAN", "program": "our DFT code", "energy_above_hull_meV_per_atom": 37, "magnetic_order": "none"}, "notes_on_the_results": {"notes": ["Within 1.5 eV of the Fermi level the density of states, per eV and atom and averaged over about 0.1 eV, is highest (1.51) at −1.25 eV. Within 1.5 eV of the Fermi level it is lowest (0.31) at −0.15 eV.", "The rest of the states lies in shells that aren't named, such as most elements' outer s, or in no orbital, as between the atoms. At the Fermi level it is so large that the named shells are a poor description. Most metals' empty p shells aren't projected on, so their neighbours' counts and shares take in part of that weight."]}, "run_times": {"this_property": ["Our DFT code, r²SCAN single point with density of states (10 atoms, 336 k-points, 1,848-point k-mesh for the density of states): 84 s on 16 vCPUs (AMD EPYC)."]}}